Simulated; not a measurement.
{"formula": "LaNi2In", "space_group": "Pmma", "property": "relaxed structure and formation energy", "method": {"name": "r²SCAN", "program": "dft", "known_error": "On alloys and other crystals with few anions or none in our tests, it missed measured formation enthalpies by 0.05 eV per atom and volumes by 1.5% on average."}, "notes": ["A learned potential took the relaxation's first steps, and DFT finished it. No distortion of lower symmetry was looked for, except any that an order of spins or orbitals brings, so the crystal may be unstable against one.", "The hull is built from a list of measured and predicted phases of these elements, in the same method. Most of those were relaxed by a learned potential and then loosely by DFT, which in a few left the potential's cell as it was.", "In our tests the cohesive energies of 22 transition metals missed by 0.4 eV per atom on average, and a compound carries its elements' errors in proportion.", "The states at the Fermi level are averaged over about 0.1 eV.", "A label such as Ni1 counts that element's sites, in the structure's order.", "The formation energy is relative to double hcp La, ferromagnetic fcc Ni and tetragonal In."], "values": {"formation_energy_eV_per_atom": -0.423, "energy_above_hull_meV_per_atom": 4, "cohesive_energy_eV_per_atom": 4.33, "band_gap_eV": 0.0, "states_at_fermi_level_per_eV_per_atom": 0.51, "unenhanced_sommerfeld_coefficient_mJ_per_K2_per_mol_of_atoms": 1.21, "density_g_per_cm3": 7.97, "volume_Å3_per_atom": 19.33, "magnetic_order": "none", "dimensions_of_bonding": 3, "is_polar": false, "nearest_neighbours_Å": {"Ni–Ni": 2.55, "Ni–In": 2.63, "La–Ni": 2.7}, "neighbours": {"La": "7 Ni (1 at 2.70, 2 at 2.89 and 4 at 3.12 Å) and 6 In (4 at 3.37 and 2 at 3.48 Å)", "Ni1": "6 Ni (4 at 2.55 and 2 at 2.63 Å), 2 In at 2.74 Å and 4 La at 3.12 Å [distorted icosahedron]", "Ni2": "6 Ni (4 at 2.55 and 2 at 3.04 Å), 2 In at 2.63 Å and 3 La (1 at 2.70 and 2 at 2.89 Å)", "In": "4 Ni (2 at 2.63 and 2 at 2.74 Å) and 6 La (4 at 3.37 and 2 at 3.48 Å)"}, "shortest_distances_of_other_pairs_Å": {"In–In": 3.53}, "lowest_mixture_of_other_formulas": [{"formula": "LaNiIn", "space_group": "C2/m", "share_of_atoms": 0.45, "formation_energy_eV_per_atom": -0.543, "structure_is_from": "OQMD"}, {"formula": "LaNi5", "space_group": "P6/mmm", "share_of_atoms": 0.3, "formation_energy_eV_per_atom": -0.235, "structure_is_from": "the Materials Project"}, {"formula": "LaNi2In2", "space_group": "C2/m", "share_of_atoms": 0.25, "formation_energy_eV_per_atom": -0.449, "structure_is_from": "Alexandria"}], "energy_above_that_mixture_meV_per_atom": 4}, "structure": {"cell": {"a": 5.264, "b": 4.108, "c": 7.153}, "sites": [["La", "2e", 0.25, 0, 0.2719], ["Ni", "2b", 0, 0.5, 0], ["Ni", "2e", 0.25, 0, 0.8942], ["In", "2f", 0.25, 0.5, 0.6645]], "relaxed_in": "r²SCAN", "before_relaxation": {"source": "a calculated one from the Materials Project", "space_group": "Pmma", "cell": {"a": 5.261, "b": 4.117, "c": 7.147}, "sites": [["La", "2e", 0.25, 0, 0.2718], ["Ni", "2b", 0, 0.5, 0], ["Ni", "2e", 0.25, 0, 0.8948], ["In", "2f", 0.25, 0.5, 0.6644]]}}, "notes_on_the_results": {"notes": ["Learned potentials relaxed some other structures of this formula and put them higher, and DFT didn't calculate them. The nearest is in space group P6_3/mmc, and is estimated to lie about 60 meV per atom higher.", "The relaxed crystal is itself among the listed phases, one from the Materials Project, and the Materials Project or the COD lists a sample in its space group.", "No lower state came from starting with parallel or opposed spins."]}, "run_times": {"relaxation_and_ground_state": ["r²SCAN single point, 10 runs (8 atoms): from 8 s (240 k-points, light settings) to 2.0 min (224 k-points, spin-polarised, light settings) on 4 vCPUs (AMD EPYC), summing to 8.1 min.", "r²SCAN single point, 2 runs (16 atoms, spin-polarised, light settings): 25 s (112 k-points) and 27 s (120 k-points) on 16 vCPUs (AMD EPYC).", "r²SCAN relaxation (8 atoms, 240 k-points, 8 steps): 32 s on 16 vCPUs (AMD EPYC).", "r²SCAN single point with band energies (8 atoms, 280 k-points, bands at 256 k-points): 13 s on 16 vCPUs (AMD EPYC).", "Together these used 58 vCPU-minutes."]}}